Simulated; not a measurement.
{"formula": "C12H8Br2N4Ni", "space_group": "Pnnm", "property": "effective masses", "method": {"name": "r²SCAN+rVV10 without spin–orbit coupling or phonons, as the bare bands' conductivity masses, averaged over each edge's carriers at 300 K", "program": "The DFT code and BoltzTraP2 26.3.1"}, "notes": ["A carrier's mass is the harmonic mean over directions.", "The distance to the next band is the least at one k-point, among the states within 0.1 eV of the edge.", "A density-of-states mass is that of one band with both spins which would hold as many carriers.", "Spin–orbit coupling splits a degenerate valence top, and can make the holes' density-of-states mass lighter.", "The moments are held in their order, which a real crystal may have lost at 300 K. Another order, even of nearly the same energy, can halve or double a heavy mass.", "Values are capped at 50 mₑ. A heavier mass is only rough, and the interpolation's noise can make it far too light.", "Coordinates of k are in the reciprocal axes of the conventional cell.", "The remaining notes are on the crystal's structure and ground state.", "Without a U, the gap in r²SCAN+rVV10 of a compound with moments on an open d shell can be several times too narrow.", "r²SCAN+rVV10 can choose the wrong magnetic order, or give one to a crystal that really has none."], "caution": "Some of these results are doubtful; see the notes after them.", "structure": {"cell": {"a": 7.133, "b": 26.516, "c": 3.688}, "sites": [["Ni", "2a", 0, 0, 0], ["C", "4g", 0.0534, 0.1122, 0], ["C", "4g", 0.1429, 0.1584, 0], ["C", "4g", 0.3386, 0.1588, 0], ["C", "4g", 0.3323, 0.0688, 0], ["C", "4g", 0.4347, 0.113, 0], ["C", "4g", 0.4417, 0.2048, 0], ["N", "4g", 0.1446, 0.068, 0], ["N", "4g", 0.4682, 0.7589, 0], ["H", "4g", 0.0978, 0.8902, 0], ["H", "4g", 0.0638, 0.1931, 0], ["H", "4g", 0.4024, 0.0327, 0], ["H", "4g", 0.4139, 0.8887, 0], ["Br", "4g", 0.2823, 0.4665, 0]], "relaxed_in": "r²SCAN+rVV10", "starting_structure": "a measured one from the Crystallography Open Database"}, "values": {"electron_mass_mₑ": 3.7, "electron_masses_by_direction_mₑ": {"along c": 1.5, "along a": 6.5, "along b": "over 50"}, "electron_density_of_states_mass_mₑ": 3.7, "effective_density_of_conduction_states_at_300_K_per_cm3": 1.8e+20, "conduction_bottom_at": "zone-boundary point k = (0.5, 0, 0.5)", "distance_to_the_next_conduction_band_of_its_spin_eV": 0.0, "distance_to_the_conduction_bottom_of_the_other_spin_eV": 0.02, "hole_mass_mₑ": 1.3, "hole_masses_by_direction_mₑ": {"along c": 0.42, "along a": "over 50", "along b": "over 50"}, "hole_density_of_states_mass_mₑ": 2.8, "effective_density_of_valence_states_at_300_K_per_cm3": 1.2e+20, "valence_top_at": "zone-boundary point k = (0.5, 0.5, 0)", "distance_to_the_next_valence_band_of_its_spin_eV": 0.0, "distance_to_the_valence_top_of_the_other_spin_eV": 0.46}, "ground_state": {"method": "r²SCAN+rVV10", "program": "dft", "energy_above_hull_meV_per_atom": 283, "magnetic_order": "ferromagnetic", "kind_of_order_is_decided_in_this_method": false}, "notes_on_the_results": {"notes": ["Electrons, whose edge lies at the zone-boundary point k = (0.5, 0, 0.5): 1.53 mₑ along c, 6.52 along a and 330 along b, with a harmonic mean of 3.71. Their density-of-states mass, that of one band with both spins which would hold as many carriers as all their valleys do, is 3.71 mₑ. Two bands of one spin meet at the edge, to within 5 meV. The other spin's edge lies about 0.02 eV higher.", "Holes, whose edge lies at the zone-boundary point k = (0.5, 0.5, 0): 0.42 mₑ along c, 90 along a and over 3500 along b, with a harmonic mean of 1.25. Their density-of-states mass, that of one band with both spins which would hold as many carriers as all their valleys do, is 2.81 mₑ. Two bands of one spin meet at the edge, to within 5 meV. The other spin's edge lies about 0.46 eV lower.", "HSE06 puts the valence top at zone-boundary point k = (0.5, 0, 0), so the holes' masses may differ from these.", "The remaining notes are on the crystal's structure and ground state.", "The magnetic order is undecided, since the lowest states are too close to rank with confidence."], "on_the_method": {"known_error": "We have no test on magnets or on bands as narrow as its electrons', whose masses depend strongly on the functional, and whose real carriers often hop as small polarons."}}, "run_times": {"this_property": ["r²SCAN+rVV10 single point with band energies, 7 runs (54 atoms, 56 k-points, spin-polarised): from 31 s (bands at 2 k-points) to 2.1 min (bands at 320 k-points) on 16 vCPUs (AMD EPYC), summing to 9.5 min.", "BoltzTraP2, band interpolation and Boltzmann transport (54 atoms, 16 bands, 410 irreducible k-points): 12 s on 4 vCPUs (AMD EPYC).", "Together these used 2.5 vCPU-hours."]}}